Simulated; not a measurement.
{"formula": "Ba4AgO", "space_group": "Cmcm", "property": "band gap", "method": {"name": "HSE06, without phonons or spin–orbit coupling", "program": "dft", "known_error": "In our tests HSE06 left no gap in two magnets that are measured to have one of about 1 eV or more."}, "notes": ["The calculation keeps the crystal's symmetry, so it could miss a gap that needs orbitals or charges to order, or atoms to pair.", "The remaining notes are on the crystal's structure and ground state.", "r²SCAN can give a metal moments that are too large, or that the real one lacks, and can choose the wrong order."], "caution": "Some of these results are doubtful; see the notes after them.", "structure": {"cell": {"a": 10.648, "b": 9.407, "c": 10.772}, "sites": [["Ba", "8f", 0, 0.216, 0.0517], ["Ba", "8g", 0.1889, 0.5161, 0.25], ["Ag", "4c", 0, 0.8943, 0.25], ["O", "4c", 0, 0.3587, 0.25]], "relaxed_in": "r²SCAN", "starting_structure": "a calculated one from the Alexandria database"}, "values": {"band_gap_eV": 0.0}, "ground_state": {"method": "r²SCAN", "program": "dft", "energy_above_hull_meV_per_atom": 32, "band_gap_eV": 0.0, "magnetic_order": "ferromagnetic", "kind_of_order_is_decided_in_this_method": false}, "notes_on_the_results": {"notes": ["Neither spin has a gap at the Fermi level in HSE06.", "HSE06's run for the gap ends with other moments than the ground state's: the net moment per formula unit goes from 0.49 to 0.09 μB.", "The remaining notes are on the crystal's structure and ground state.", "The magnetic order is undecided, since a rougher run with opposed spins, which are slight within the atomic spheres, ended near or below parallel spins and wasn't followed up."]}, "run_times": {"this_property": ["HSE06 single point with band energies, 2 runs (12 atoms, 32 k-points, bands at 8 k-points, spin-polarised): 66 to 88 s each on 32 vCPUs (AMD EPYC).", "PBEsol+U single point (12 atoms, 4 k-points, spin-polarised): 10 s on 4 vCPUs (AMD EPYC).", "HSE06 single point (12 atoms, 32 k-points, spin-polarised): 63 s on 32 vCPUs (AMD EPYC).", "Together these used 1.9 vCPU-hours."]}}